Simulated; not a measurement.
{"reaction": "Si(SiMe3)F3 → SiF3 + SiMe3", "what": "Loss of SiMe3 from trifluoro(trimethylsilyl)silane as a radical, in the gas", "ligands": {"SiMe3": "trimethylsilyl"}, "about": "Each species is calculated as one uncharged molecule in vacuum, in its lowest form found, whatever its form in a real solid, liquid or vapour. Molecules are chosen to fill series, and some have never been made.", "series": ["Loss of X from SiF3X as a radical, in the gas", "Loss of SiMe3 from Si(SiMe3)Z3 as a radical, in the gas"], "method": {"program": "The DFT code, in Gaussian basis sets, with all electrons and scalar relativity (X2C).", "structures": "Shapes, conformers and spins were searched with the learned potential OrbMol-v2. The lowest few of each spin were then relaxed in PBE0-D3(BJ), which also gave the harmonic vibrations. That used x2c-TZVPPall on C and H, and the energies' basis on other atoms.", "energies": "Single points on those structures, each with a search for lower electronic states, in x2c-TZVPPall (quadruple zeta from K on) with added diffuse functions, and with no counterpoise correction. Open shells are unrestricted, and so is a singlet where that lowers it. Each species has the spin that is lowest in ωB97M-V, which is the main method. ωB97M(2) is a double hybrid.", "CCSD(T)": "On restricted Hartree–Fock orbitals, in x2c-TZVPPall, plus MP2's change on going to x2c-QZVPPall with added diffuse functions. Hf to Hg instead have cc-pwCVTZ-PP and cc-pwCVQZ-PP, with core potentials. The valence is correlated, with any shells just under it, and the rest is frozen. It isn't extrapolated to a complete basis.", "thermal_terms": "An ideal gas at 1 bar, of rigid rotors with PBE0-D3(BJ)'s unscaled harmonic vibrations. The entropy of modes under about 100 cm⁻¹ is damped by Grimme's formula. Only one conformer counts, so entropies and free energies of floppy molecules are rough. All the methods share these terms, and the spin–orbit shift.", "charges_and_bond_orders": "Intrinsic charges and spin populations come from the DFT code's own form of intrinsic atomic orbitals, and bond orders are Wiberg–Mayer indices in similar orbitals.", "spin_orbit_coupling": "Only degenerate radicals' first-order lowering is counted, from their PBE0 orbitals, or for a free atom from the DFT code's built-in PBE atom."}, "check_against_measurements": "On 36 measured main-group bond enthalpies (nearly all to H, halogens or alkyls, and none of them to Ga or In), ωB97M-V is off by a mean of 10 kJ/mol (3.1%), and passes the marks that were set beforehand. Its changes between like molecules are 18% off, and 40 of the 40 clear ones have the right sign. The other methods' mean errors are PBE0-D3(BJ) 4.7% on 39, r²SCAN-D4 5.4% on 39, ωB97M(2) 3.3%, CCSD(T) 3.3% on 38. Cases that the two ωB97M functionals were probably fitted to don't count for those.", "check_of_the_search": "Of 139 random reactions that were searched again, with 2.5 times the effort and other random starts, 0 of 263 species and 2 of 32 saddles came out over 4 kJ/mol lower. The largest fall in a barrier was 41 kJ/mol (13%). The reaction enthalpies moved by a mean of 0.1 kJ/mol (0.04%). That leaves out 1 whose repeat hadn't ended.", "products_less_reactants": {"enthalpy_at_298_K_kJ_per_mol": {"ωB97M-V": 371.3, "PBE0-D3(BJ)": 350.4, "r²SCAN-D4": 336.1, "ωB97M(2)": 363.2, "CCSD(T)": 362.2}, "agreement": "The 5 values agree on its sign. They span 35 kJ/mol, or 9% of ωB97M-V's.", "its_parts_kJ_per_mol": {"ωB97M-V electronic energy": 379.4, "spin–orbit shift": 0.0, "PBE0-D3(BJ) zero-point energy": -8.1, "heating to 298 K": 0.1}, "PBE0-D3(BJ)_entropy_at_298_K_J_per_mol_K": 178, "ωB97M-V_Gibbs_energy_at_1_bar_kJ_per_mol": {"298 K": 318, "500 K": 281, "700 K": 243}, "D3(BJ)_dispersion's_part_of_PBE0's_value_kJ_per_mol": 10.9}, "the_broken_bond_in_PBE0-D3(BJ)": {"ligand": "SiMe3", "distances_Å": {"Si–Si": 2.338}, "bond_order": 0.87, "relaxed_force_constant_N_per_m": 171, "ligand's_intrinsic_charge_e": 0.05, "ligand's_Bader_charge_e": 0.61, "electronic_energy_to_part_the_unrelaxed_fragments_kJ_per_mol": 360, "their_relaxation_afterwards_kJ_per_mol": {"the rest": -2, "the ligand": 0}}, "ceilings_on_the_rate": {"method": "A rough ceiling, as no path was searched: the equilibrium constant, times the rate at which the two products would rejoin if every collision of hard spheres 5 Å across did so, and at most kT/h. A barrier to rejoining, a change of spin or the need to line up makes the real rate lower, perhaps by powers of ten. It's the forward rate alone, in the high-pressure limit, so a small molecule at a reactor's pressure can be far slower, and a surface far faster. The rates aren't checked against measurements, and an error of 10 kJ/mol changes one 8-fold at 300 °C. The methods share their entropies, whose error can be tenfold too, and isn't in the spread.", "200 °C": {"log10_of_the_rate_per_s": {"ωB97M-V": -21.7, "PBE0-D3(BJ)": -19.4, "r²SCAN-D4": -17.9, "ωB97M(2)": -20.8, "CCSD(T)": -20.7}, "spread_across_methods_in_powers_of_ten": 3.9, "in_ωB97M-V": {"set_by": "the products' parting", "ΔH_kJ_per_mol": 369, "log10_of_the_prefactor_of_exp(−ΔH/RT)_per_s": 19.0}}, "300 °C": {"log10_of_the_rate_per_s": {"ωB97M-V": -14.6, "PBE0-D3(BJ)": -12.7, "r²SCAN-D4": -11.4, "ωB97M(2)": -13.8, "CCSD(T)": -13.7}, "spread_across_methods_in_powers_of_ten": 3.2, "in_ωB97M-V": {"set_by": "the products' parting", "ΔH_kJ_per_mol": 368, "log10_of_the_prefactor_of_exp(−ΔH/RT)_per_s": 18.9}}, "400 °C": {"log10_of_the_rate_per_s": {"ωB97M-V": -9.6, "PBE0-D3(BJ)": -7.9, "r²SCAN-D4": -6.8, "ωB97M(2)": -8.9, "CCSD(T)": -8.9}, "spread_across_methods_in_powers_of_ten": 2.7, "in_ωB97M-V": {"set_by": "the products' parting", "ΔH_kJ_per_mol": 366, "log10_of_the_prefactor_of_exp(−ΔH/RT)_per_s": 18.9}}}, "species": [{"species": "Si(SiMe3)F3", "name": "trifluoro(trimethylsilyl)silane", "formula": "C3H9F3Si2", "spin": "singlet", "starts_relaxed": {"by the learned potential": 16, "by DFT, until clearly higher": 1}, "in_PBE0-D3(BJ)": {"bonds_to_the_centre": [{"ligand": "SiMe3", "count": 1, "distances_Å": {"Si–Si": 2.338}, "bond_order": 0.87, "relaxed_force_constant_N_per_m": 171, "ligand's_intrinsic_charge_e": 0.05}, {"ligand": "F", "count": 3, "distances_Å": {"Si–F": 1.589}, "bond_order": 0.67, "relaxed_force_constant_N_per_m": 530, "ligand's_intrinsic_charge_e": -0.56}], "angles_degrees": {"F–Si–F": [106], "F–Si–Si": [113]}, "centre's_charge_e": {"intrinsic": 1.62, "Bader": 1.97}, "dipole_moment_D": 3.48, "highest_filled_level_eV": -8.37, "orbital_gap_eV": 8.0, "zero_point_energy_kJ_per_mol": 317.7, "entropy_at_298_K_J_per_mol_K": 442, "strongest_harmonic_infrared_bands_[cm⁻¹,km/mol]": [[306, 55], [820, 302], [864, 93], [930, 328], [1276, 57]], "atoms_Å": "Si 0.000 0.000 0.000; C 1.717 -2.727 1.119; Si 1.166 -1.964 -0.500; C 2.635 -1.502 -1.563; C -0.002 -3.102 -1.419; H 2.372 -2.052 1.673; H 2.268 -3.651 0.930; H 0.863 -2.968 1.755; H 2.318 -1.026 -2.493; H 3.208 -2.396 -1.821; H 3.302 -0.813 -1.041; H -0.350 -2.647 -2.349; H -0.877 -3.346 -0.814; H 0.505 -4.037 -1.671; F -1.287 -0.259 0.896; F -0.518 0.757 -1.298; F 0.882 1.054 0.797"}}, {"species": "SiF3", "name": "silicon trifluoride", "formula": "F3Si", "spin": "doublet", "⟨S²⟩_in_ωB97M-V": 0.751, "starts_relaxed": {"by the learned potential": 16, "by DFT, until clearly higher": 3}, "in_PBE0-D3(BJ)": {"bonds_to_the_centre": [{"ligand": "F", "count": 3, "distances_Å": {"Si–F": 1.581}, "bond_order": 0.73, "relaxed_force_constant_N_per_m": 555, "ligand's_intrinsic_charge_e": -0.54}], "angles_degrees": {"F–Si–F": [108]}, "centre's_charge_e": {"intrinsic": 1.63, "Bader": 2.55}, "centre's_intrinsic_spin_population": 0.83, "dipole_moment_D": 1.11, "highest_filled_level_eV": -7.92, "orbital_gap_eV": 4.48, "zero_point_energy_kJ_per_mol": 22.1, "entropy_at_298_K_J_per_mol_K": 283, "strongest_harmonic_infrared_bands_[cm⁻¹,km/mol]": [[282, 20], [399, 58], [826, 75], [954, 371]], "atoms_Å": "Si 0.000 0.000 0.000; F -1.015 0.765 0.940; F -0.079 0.652 -1.438; F 1.459 0.234 0.562"}}, {"species": "SiMe3", "name": "trimethylsilyl radical", "formula": "C3H9Si", "smiles": "C[Si](C)C", "spin": "doublet", "⟨S²⟩_in_ωB97M-V": 0.751}], "run_times": ["search over shapes, conformers and spins, with the learned potential OrbMol-v2, 3 runs (4 to 17 atoms): 19 to 37 s each on 4 vCPUs (AMD EPYC).", "PBE0-D3(BJ) relaxations and vibrations, in the DFT code (17 atoms): 92 s on 8 vCPUs (AMD EPYC).", "single points in four functionals, with PBE0's charges and bond orders, in the DFT code (17 atoms): 66 s on 8 vCPUs (AMD EPYC).", "PBE0-D3(BJ) relaxations and vibrations, in the DFT code, 2 runs (4 to 13 atoms): 34 to 36 s each on 4 vCPUs (AMD EPYC).", "single points in four functionals, with PBE0's charges and bond orders, in the DFT code, 2 runs (4 to 13 atoms): 13 to 38 s each on 4 vCPUs (AMD EPYC).", "CCSD(T) in a triple-zeta basis, and MP2 in a quadruple-zeta one, in the DFT code, 2 runs (13 to 17 atoms): 49 to 296 s each on 16 vCPUs (AMD EPYC).", "CCSD(T) in a triple-zeta basis, and MP2 in a quadruple-zeta one, in the DFT code (4 atoms): 16 s on 4 vCPUs (AMD EPYC).", "PBE0-D3(BJ) single points of the two unrelaxed fragments, in the DFT code (4 atoms): 7 s on 4 vCPUs (AMD EPYC)."]}